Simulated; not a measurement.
{"formula": "Re5Co2P12", "space_group": "Pnnm", "property": "electric field gradients and quadrupole couplings", "method": {"name": "r²SCAN", "program": "dft", "known_error": "In our tests on 74 crystals, 83 quadrupole couplings of various elements lay typically 10% from the measured ones, and within 25% four times in five, though small ones can be far off."}, "notes": ["The gradients are for atoms at rest. Vzz is the tensor's principal value of largest size. A coupling is the size of eQVzz/h, for the isotope's tabulated quadrupole moment Q (Stone, IAEA, INDC(NDS)-0833, 2021). A site's number counts its element's sites in the structure's order. The gradients are calculated with harder PAW data than usual, which can change the gradients at elements other than Re by about a tenth.", "Spin–orbit coupling is left out, which can move the gradients at and beside Re. In our tests it moved some heavy elements' by next to nothing, and Bi's in Bi₂Se₃ by over half."], "structure": {"cell": {"a": 11.861, "b": 14.83, "c": 3.066}, "sites": [["Re", "2a", 0, 0, 0], ["Re", "4g", 0.181, 0.3993, 0], ["Re", "4g", 0.4232, 0.7586, 0], ["Co", "4g", 0.3677, 0.1554, 0], ["P", "4g", 0.078, 0.7609, 0], ["P", "4g", 0.1546, 0.9, 0], ["P", "4g", 0.2121, 0.5638, 0], ["P", "4g", 0.2238, 0.2428, 0], ["P", "4g", 0.4008, 0.5954, 0], ["P", "4g", 0.4727, 0.9258, 0]], "relaxed_in": "r²SCAN", "starting_structure": "a calculated one from the Materials Project"}, "values": {"sites": {"Re1": {"Vzz_1e21_V_per_m2": 39.4, "asymmetry": 0.2, "Vzz_axis": "along c", "isotope": "187Re", "quadrupole_coupling_size_MHz": 1849, "highest_NQR_line_MHz": 550}, "Re2": {"Vzz_1e21_V_per_m2": 28.7, "asymmetry": 0.8, "Vzz_axis": "along c", "isotope": "187Re", "quadrupole_coupling_size_MHz": 1346, "highest_NQR_line_MHz": 368}, "Re3": {"Vzz_1e21_V_per_m2": 26.0, "asymmetry": 0.5, "Vzz_axis": "along c", "isotope": "187Re", "quadrupole_coupling_size_MHz": 1219, "highest_NQR_line_MHz": 350}, "Co": {"Vzz_1e21_V_per_m2": -1.61, "asymmetry": 0.68, "isotope": "59Co", "quadrupole_coupling_size_MHz": 16.4, "highest_NQR_line_MHz": 3.33}, "P1": {"Vzz_1e21_V_per_m2": 0.92, "asymmetry": 0.79}, "P2": {"Vzz_1e21_V_per_m2": -8.31, "asymmetry": 0.38}, "P3": {"Vzz_1e21_V_per_m2": -4.76, "asymmetry": 0.12}, "P4": {"Vzz_1e21_V_per_m2": -5.91, "asymmetry": 0.26}, "P5": {"Vzz_1e21_V_per_m2": -4.72, "asymmetry": 0.52}, "P6": {"Vzz_1e21_V_per_m2": -4.15, "asymmetry": 0.08}}}, "ground_state": {"method": "r²SCAN", "program": "dft", "energy_above_hull_meV_per_atom": 0, "magnetic_order": "none"}, "notes_on_the_results": {"notes": ["By Löwdin's projections, Re1's d orbitals hold 6.26 electrons, and dxy + dx²−y² − (dxz + dyz)/2 − dz² is +0.36, with z along the axis of Vzz; Re2's d orbitals hold 6.14 electrons, and dxy + dx²−y² − (dxz + dyz)/2 − dz² is +0.17, with z along the axis of Vzz; Re3's d orbitals hold 6.19 electrons, and dxy + dx²−y² − (dxz + dyz)/2 − dz² is +0.27, with z along the axis of Vzz. These counts move charge from anions to cations, so they compare only between sites with like neighbours, and to about 0.03 electron. A positive imbalance makes Vzz more positive, but uneven p orbitals, which aren't counted, often outweigh it.", "At Co, P1, P2, P3, P4, P5 and P6, a coarser mesh of k-points may change the gradient by up to a quarter, or by 0.04 × 10²¹ V/m² where it is small."]}, "run_times": {"this_property": ["r²SCAN single point with electric field gradients, 2 runs (38 atoms, 800 eV cutoff): 56 s (108 k-points) and 74 s (216 k-points) on 16 vCPUs (AMD EPYC).", "r²SCAN single point (38 atoms, 192 k-points): 73 s on 16 vCPUs (Intel Xeon).", "Together these used 54 vCPU-minutes."]}}